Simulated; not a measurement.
{"formula": "YRh4In3", "space_group": "R-3m", "property": "optical response and colour of a metal", "method": {"name": "r²SCAN", "program": "dft", "known_error": "In our tests on 21 metals, its reflectance near 633 nm missed the measured one by 4 percentage points in the median, but by 19 to 28 in copper, TiN and AuAl₂, and in an earlier test by 38 in VN."}, "notes": ["The spectrum is that of independent particles, without local fields or spin–orbit coupling. The free electrons' damping isn't calculated, but taken as 0.1 eV. The transitions between bands are smeared by 0.1 eV, and their lifetimes, which would smooth peaks and dips, are left out.", "A reflectance is a flat surface's at normal incidence, and the colour is that of its mirror reflection in daylight. They and ε are means over polarisations. The film is free-standing and has that mean ε, and the sunlight is AM1.5G. The sphere is far smaller than the wavelength, and a value for a range is a mean over photon energy.", "The lowest plasmon is taken as the first energy at which ε₁ rises through zero with an ε₂ under 2, or under 5 if that zero is sharp. The strongest peak of energy loss can lie far higher. Over 8 eV ε₁ often grazes zero, so the plasmon can be many eV wide, and another zero could have counted. Its energy hasn't been tested against measurement."], "values": {"unscreened_plasma_energy_of_free_electrons_eV": 3.54, "least_unscreened_plasma_energy_over_polarisations_eV": 2.58, "polarisation_of_plasmon_and_onset": "across c", "lowest_plasmon_eV": 13.27, "interband_onset_eV": null, "reflectance_percent": {"450 nm": 47, "550 nm": 46, "633 nm": 50, "650 nm": 50}, "permittivity_at_633_nm": {"ε1": 2.2, "ε2": 18}, "interband_ε2": {"0.5 eV": 38, "0.75 eV": 29, "1 eV": 24, "1.25 eV": 23, "1.5 eV": 23, "2 eV": 17, "3 eV": 12, "5 eV": 7.6}, "colour_CIELAB": {"L*": 74, "a*": 1, "b*": 0, "C*": 2}, "sunlight_absorbed_by_an_opaque_piece_percent": 48, "daylight_through_a_10_nm_film_percent": 28, "width_of_hyperbolic_range_eV": 0.0, "absorption_of_a_small_sphere_in_water_um2_per_um3": {"400 to 700 nm": 16, "700 to 1350 nm": 5.6}, "mean_interband_ε2_from_800_to_2500_nm": 26}, "structure": {"cell": {"a": 4.604, "c": 22.492}, "sites": [["Y", "3a", 0, 0, 0], ["Rh", "6c", 0, 0, 0.1278], ["Rh", "6c", 0, 0, 0.3798], ["In", "3b", 0, 0, 0.5], ["In", "6c", 0, 0, 0.2507]], "relaxed_in": "r²SCAN", "starting_structure": "a calculated one from the Alexandria database"}, "ground_state": {"method": "r²SCAN", "program": "dft", "energy_above_hull_meV_per_atom": 12, "magnetic_order": "none"}, "notes_on_the_results": {"notes": ["The free electrons' plasma energy is 3.54 eV (3.9 across c and 2.6 along c). The plasmon is given for light polarised across c, where the crystal conducts best. That polarisation's ε₁ first rises through zero at 1.02 eV, but with an ε₂ of 24 that is too damped to count as a plasmon. The lowest zero that is sharp, or has little loss, is the plasmon at 13.27 eV.", "For light polarised across c, the ε₂ of the transitions between bands is already over 1 at 0.3 eV, the lowest energy that is looked at, so no onset is given. A clear window, in which it stays under 1 just above the plasmon, is looked for only where the plasmon lies under 5 eV.", "The absorption of a small sphere of it in water has no strong, clear peak between 0.5 and 5 eV, but rises to 48 μm² per μm³ by 5 eV. The sphere's plasmon needs ε₁ near −3.5 and a small ε₂.", "From 5.67 eV to 6.89 eV, ε₁ is negative for one polarisation and positive for another, and that is the widest of several such stretches. But to count as hyperbolic it has to be larger in size than ε₂ in both, and no such range is 0.05 eV wide. Within that stretch it comes nearest at 6.36 eV, where ε is 1.5 + 7.6i across c and −0.96 + 7.4i along c.", "The remaining notes are on the crystal's structure and ground state.", "The crystal lies 12 meV per atom above another structure of this formula, one built by analogy with a form of HoRh₄In₃, in space group P4/mmm."]}, "run_times": {"this_property": ["r²SCAN single point with independent-particle optics (8 atoms, 500 k-points, 67 empty bands): 83 min on 4 vCPUs (AMD EPYC)."]}}